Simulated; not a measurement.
{"formula": "Co3OF5", "space_group": "Amm2", "property": "magnetic ordering temperature, exchange couplings and magnons", "method": {"name": "r²SCAN+U (U = 2.3 eV on Co) fit to collinear orders' energies, with a classical Monte Carlo", "program": "The DFT code and UppASD 6.0.2", "known_error": "On oxides and fluorides with a U it was mostly too low, and came within a quarter of the measured ordering temperature for 7 of 9 in our first test but only 1 of 11 in a second, where it gave 0.1 to 2 times the measured one, and it was far too high for a ferromagnetic iodide."}, "notes": ["These values belong to the calculated collinear order, which may well not be the real one, and another order would have others.", "The couplings are from the energies of collinear orders, with the relaxed crystal held. 24 runs were made, in cells of up to 36 atoms. The k-meshes have 24 to 48 points.", "The Curie–Weiss temperature is much rougher than an ordering temperature, and can have the wrong sign where couplings compete.", "A coupling's neighbours are the number of such pairs that an atom of its first site has, on average.", "With a U the couplings and magnons may still be too strong. Classical spins order too low, which can hide that in the temperature.", "An element's sites are numbered as they come in the structure.", "The remaining notes are on the crystal's structure and ground state.", "In our tests on five chlorides and bromides, the gap in r²SCAN with a U was up to 1.5 eV too narrow. We have tested no fluoride, whose gap may be several eV too narrow.", "r²SCAN+U can choose the wrong magnetic order, or give one to a crystal that really has none."], "caution": "Some of these results are doubtful; see the notes after them.", "values": {"curie_temperature_K": null, "mean_field_temperature_K": 374, "curie_weiss_temperature_K": -311, "model_keeps_the_order": null, "magnon_bandwidth_meV": null, "mean_spins_with_what_they_induce_μB": {"Co1": 3.0, "Co2": 3.0, "Co3": 3.0, "Co4": 4.0}, "chief_couplings": [{"pair": "Co2–Co3", "distance_Å": 3.08, "neighbours": 2, "spins": "parallel", "J_meV": 2.8}, {"pair": "Co3–Co3", "distance_Å": 3.28, "neighbours": 1, "spins": "parallel", "J_meV": -5.2}, {"pair": "Co3–Co4", "distance_Å": 3.34, "neighbours": 1, "spins": "opposed", "J_meV": -46.0}, {"pair": "Co3–Co4", "distance_Å": 3.68, "neighbours": 2, "spins": "opposed", "J_meV": -2.2}, {"pair": "Co3–Co4", "distance_Å": 3.76, "neighbours": 1, "spins": "opposed", "J_meV": -4.9}, {"pair": "Co2–Co4", "distance_Å": 3.36, "neighbours": 2, "spins": "opposed", "J_meV": -42.2}, {"pair": "Co2–Co4", "distance_Å": 3.7, "neighbours": 4, "spins": "opposed", "J_meV": -3.1}, {"pair": "Co2–Co4", "distance_Å": 3.79, "neighbours": 2, "spins": "opposed", "J_meV": -5.0}, {"pair": "Co1–Co3", "distance_Å": 3.61, "neighbours": 2, "spins": "opposed", "J_meV": -1.2}, {"pair": "Co1–Co3", "distance_Å": 3.61, "neighbours": 2, "spins": "opposed", "J_meV": -0.8}, {"pair": "Co1–Co3", "distance_Å": 3.73, "neighbours": 4, "spins": "opposed", "J_meV": -2.2}, {"pair": "Co1–Co1", "distance_Å": 4.64, "neighbours": 4, "spins": "parallel", "J_meV": -1.1}]}, "structure": {"cell": {"a": 9.428, "b": 6.697, "c": 6.422}, "sites": [["Co", "2a", 0, 0, 0], ["Co", "2b", 0.5, 0, 0.4996], ["Co", "4c", 0.1738, 0, 0.5], ["Co", "4c", 0.334, 0, 0.0365], ["O", "4c", 0.3357, 0, 0.3071], ["F", "2a", 0, 0, 0.3066], ["F", "2a", 0, 0, 0.6928], ["F", "4c", 0.3366, 0, 0.7232], ["F", "4e", 0.5, 0.1937, 0.0072], ["F", "8f", 0.1698, 0.1949, 0.0038]], "relaxed_in": "r²SCAN+U (U = 2.3 eV on Co)", "starting_structure": "a calculated one from the Materials Project"}, "ground_state": {"method": "r²SCAN+U", "program": "dft", "energy_above_hull_meV_per_atom": 44, "magnetic_order": "ferrimagnetic", "kind_of_order_is_decided_in_this_method": false}, "notes_on_the_results": {"notes": ["They are fitted to E = −Σ J e·e over pairs of unit vectors, so a positive J favours parallel spins. There are 16 couplings, out to 4.6 Å, which take in those of longer bonds. Of the couplings, 4 are too small to tell from none, and taken as none. The fit has no separate term for one bond within that reach, at 4.64 Å, so its coupling is either missing or taken in by others. The fit misses the energies by 0.34 meV per spin, where those energies span 77 meV per spin.", "All of one atom's couplings add up to: Co1 +8.49, Co2 +113, Co3 +59.3, Co4 +109 meV. In such a sum each counts as positive where it favours this order. In the model, parallel spins lie 77 meV per spin above this order, with the structure held.", "Cooled in UppASD, the model ends in a spiral or canted state, 0.33 meV per spin below this order. That gain is 0.8% of the cooled state's energy. In that state the Co3–Co3 pairs at 3.28 Å that are parallel in this order have a mean cosine of −0.99, and the Co1–Co3 pairs at 3.73 Å that are opposed in this order have a mean cosine of −0.06. The gain is under twice what the fit misses its own energies by, so it doesn't show which state is really lower.", "In a classical Monte Carlo (UppASD) the cooled state orders at 155 K, against 374 K in mean field. Since that state isn't the collinear order that was calculated, only the mean-field figure, which is nearly the same for both, is given as a value. In a ferrimagnet the Curie–Weiss temperature describes only the susceptibility far above the transition, and says little about the transition itself.", "With the same couplings, quantum spins that all had one S would have mean-field and Curie–Weiss temperatures (S + 1)/S times as large as these classical ones. But the model's moments differ in size, and if the real spins do too, no such factor holds."]}, "run_times": {"this_property": ["r²SCAN+U single point, 16 runs (spin-polarised): from 17 s (18 atoms, 48 k-points) to 80 s (36 atoms, 24 k-points) on 4 vCPUs, summing to 10 min.", "r²SCAN+U single point, 8 runs (36 atoms, 24 k-points, spin-polarised): 27 to 59 s each on 16 vCPUs (Intel Xeon), summing to 5.7 min.", "UppASD, classical Heisenberg Monte Carlo temperature scan with the model's ground state (6 spins and 29 couplings per cell, supercells of some thousands of spins): 39 s on 16 vCPUs (AMD EPYC).", "Together these used 2.4 vCPU-hours."]}}